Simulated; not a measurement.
{"series": "Loss of a proton from Y(III) with 1 × sulfate, at a net charge of q", "what_changes": "the net charge q, by protons", "about": "These values are gathered from the members' own records, and the series may have further members that aren't given here. A pair of members is compared in the methods that have both. The methods disagree on it if two put it in opposite orders, each by more than any stated margin, and it's otherwise too close to tell if one is within that margin. Signs are counted likewise. A percentage is null where the mean size is within the margin. Agreement between methods doesn't show that they're right.", "quantities": [{"quantity": "pKa, with 12 outer waters", "methods_and_checks": ["Single points in def2-TZVPD and SMD water, with any CCSD(T) in a local approximation (DLPNO) and near its basis limit, on B3LYP-D4's structures and vibrations of the lowest forms that a learned potential proposed, at 25 °C. Any CCSD(T) has ωB97M-V's outer waters. All methods share their arrangements, which scatter by about 6 kJ/mol a solute, so small differences between members may be chance. Against 183 pKa values of complexes and oxoacids that were measured, or follow from measured constants, ωB97M-V's values with 12 outer waters were 1.6 powers of ten off on average (26% of their mean size), with a mean error of −0.3. The other methods' average misses were: PBE0-D3(BJ) 2.2, r²SCAN-D4 2.6, CCSD(T) 2.1 (on 81). Between like-charged cases that differ only in the ion or the ligand, the 1548 changes were off by 55% of their measured mean size, and 90% of the 1221 of a power of ten or more had the right sign. Within one oxidation state, the 563 changes were off by 80% of their measured mean size, and 85% of the 362 of a power of ten or more had the right sign. The check of ωB97M-V, whose marks were 2 powers of ten, 50% and 85%, was missed. "], "members": [{"member": "q = +2", "note": "[Y(HSO₄)(H₂O)₈]²⁺ ⇌ [Y(SO₄)(H₂O)₇]⁺ + H₂O + H⁺.", "ωB97M-V": -3.7, "PBE0-D3(BJ)": -7.6, "r²SCAN-D4": -5.8}, {"member": "q = +1", "note": "[Y(SO₄)(H₂O)₇]⁺ ⇌ [Y(SO₄)(OH)(H₂O)₆] + H⁺.", "ωB97M-V": 6.2, "PBE0-D3(BJ)": 5.3, "r²SCAN-D4": 4.4, "CCSD(T)": 6.3}], "agreement": {"margin": 0.5, "all methods": {"on_each_member's_sign": {"agree": 2, "disagree": 0}, "on_each_pair's_order": {"agree": 1, "disagree": 0}}, "PBE0-D3(BJ) against ωB97M-V": {"on_each_member's_sign": {"agree": 2, "disagree": 0}, "on_each_pair's_order": {"agree": 1, "disagree": 0}, "mean_difference": -2.4, "mean_absolute_difference_as_percent_of_the_mean_size": 48.5, "mean_absolute_difference_in_changes_between_members_as_percent_of_their_mean_size": 30.3}, "r²SCAN-D4 against ωB97M-V": {"on_each_member's_sign": {"agree": 2, "disagree": 0}, "on_each_pair's_order": {"agree": 1, "disagree": 0}, "mean_difference": -1.95, "mean_absolute_difference_as_percent_of_the_mean_size": 39.4, "mean_absolute_difference_in_changes_between_members_as_percent_of_their_mean_size": 3.0}}}, {"quantity": "pKa, with no outer waters", "methods_and_checks": ["Single points in def2-TZVPD and SMD water, with any CCSD(T) in a local approximation (DLPNO) and near its basis limit, on B3LYP-D4's structures and vibrations of the lowest forms that a learned potential proposed, at 25 °C. Each species' form was chosen by ωB97M-V, allowing for outer waters, and so needn't be its lowest without them, or in another method. Against 184 pKa values of complexes and oxoacids that were measured, or follow from measured constants, ωB97M-V's values with no outer waters were 3.7 powers of ten off on average (61% of their mean size), with a mean error of −1.6. The other methods' average misses were: PBE0-D3(BJ) 3.7, r²SCAN-D4 3.6, LC-ωPBE-D3(BJ) 3.8, CCSD(T) 4.3 (on 98). Between like-charged cases that differ only in the ion or the ligand, the 1583 changes were off by 91% of their measured mean size, and 87% of the 1256 of a power of ten or more had the right sign. Within one oxidation state, the 564 changes were off by 118% of their measured mean size, and 85% of the 363 of a power of ten or more had the right sign. The check of ωB97M-V, whose marks were 2 powers of ten, 50% and 85%, was missed. "], "members": [{"member": "q = +2", "note": "[Y(HSO₄)(H₂O)₈]²⁺ ⇌ [Y(SO₄)(H₂O)₇]⁺ + H₂O + H⁺.", "ωB97M-V": -7.5, "PBE0-D3(BJ)": -5.9, "r²SCAN-D4": -5.8, "LC-ωPBE-D3(BJ)": -6.2}, {"member": "q = +1", "note": "[Y(SO₄)(H₂O)₇]⁺ ⇌ [Y(SO₄)(OH)(H₂O)₆] + H⁺.", "ωB97M-V": 8.3, "PBE0-D3(BJ)": 10.8, "r²SCAN-D4": 9.3, "LC-ωPBE-D3(BJ)": 11.3, "CCSD(T)": 10.0}], "agreement": {"margin": 0.5, "all methods": {"on_each_member's_sign": {"agree": 2, "disagree": 0}, "on_each_pair's_order": {"agree": 1, "disagree": 0}}, "PBE0-D3(BJ) against ωB97M-V": {"on_each_member's_sign": {"agree": 2, "disagree": 0}, "on_each_pair's_order": {"agree": 1, "disagree": 0}, "mean_difference": 2.05, "mean_absolute_difference_as_percent_of_the_mean_size": 25.9, "mean_absolute_difference_in_changes_between_members_as_percent_of_their_mean_size": 5.7}, "r²SCAN-D4 against ωB97M-V": {"on_each_member's_sign": {"agree": 2, "disagree": 0}, "on_each_pair's_order": {"agree": 1, "disagree": 0}, "mean_difference": 1.35, "mean_absolute_difference_as_percent_of_the_mean_size": 17.1, "mean_absolute_difference_in_changes_between_members_as_percent_of_their_mean_size": 4.4}, "LC-ωPBE-D3(BJ) against ωB97M-V": {"on_each_member's_sign": {"agree": 2, "disagree": 0}, "on_each_pair's_order": {"agree": 1, "disagree": 0}, "mean_difference": 2.15, "mean_absolute_difference_as_percent_of_the_mean_size": 27.2, "mean_absolute_difference_in_changes_between_members_as_percent_of_their_mean_size": 10.8}}}]}